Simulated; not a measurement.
{"defect": "a vacancy of Ta", "place": "in the electrode's outer plane at interface 1", "stack": "amorphous SiO₂ between TaN(001) electrodes with 4.0 more O per nm²", "series": ["The electrode's outermost Ta site at interface 1, in a stack of amorphous SiO₂ between TaN(001) electrodes with 4.0 more O per nm², by what takes it", "A vacancy of Ta, in a stack of amorphous SiO₂ between TaN(001) electrodes with 4.0 more O per nm², by its depth"], "model": "The clean cell has 281 atoms and an area of 126 Å², with sides of 11.2 and 11.2 Å. It repeats the electrode and the oxide with no vacuum, so it's a shorted capacitor with two interfaces, whose outer planes of metal are 19.9 Å apart. The electrode is 5 atomic planes of stoichiometric rock-salt TaN(001). It has r²SCAN's lattice. The oxide has 5 O atoms beyond its formula for each interface. The learned potential PET-MAD melted the oxide and cooled it over 19 ps to its bulk's density, with springs that kept the electrode whole, the silica fully bonded and the layers from mixing. r²SCAN took the lowest of 3 such stacks, tried 28 local disturbances on it (none of the last round lowered it by over 0.06 eV), and relaxed its atoms and period. It is one model, and a real interface has many structures. A barrier comes from a straight line through the oxide's inner potentials, extended towards the metal, though in a glass they can bend. ", "method": "Plane-wave PAW DFT, with waves that fade out about a cutoff of 510 eV and end at 561, a shifted 2×2×1 k-mesh and 0.2 eV of Gaussian smearing, extrapolated to none. The meta-GGA r²SCAN relaxed all the atoms. The screened hybrid HSE06, the meta-GGA LAK and the GGA PBEsol are single points on its structures. Each functional's last run had a search for lower electronic states, and a free spin unless a note says otherwise. A hybrid gives the oxide the widest gap of these, and is the least suited to the metal. The learned potential PET-MAD relaxed 25 starts at this site. r²SCAN relaxed 3 of the resulting forms. Before r²SCAN's lowest form was chosen, another learned potential relaxed 64 distortions of the best so far, which gave no new form to try. The lattice is the clean stack's. Every formation energy includes r²SCAN's step to a 4×4×1 mesh, which is +0.04 eV. The oxide's band edges are its bulk's in the same functional, lined up by the potential at its inner atoms. A glass's lie in the tails of its bands. The cell is neutral, so any charge on the defect comes from the electrodes, whose Fermi level sets it. Every value is for this cell's 8.0 × 10¹³ defects per cm², with no correction to a lone defect. Inside the oxide that density favours smaller charges, lowers a positive defect's levels and raises a negative one's. No value has vibrations or temperature.", "known_errors": "Against 10 measured barriers for electrons, in stacks with stoichiometric interfaces, HSE06 was 1.34 eV off on average (42% of their size), mostly too low. That failed our check, as it did no better between like cases than predicting no change. Against 8 measured barriers for electrons, in stacks with oxidised interfaces, HSE06 was 0.80 eV off on average (25% of their size), mostly too low. That failed our check, as it did no better between like cases than predicting no change. A defect's shift of the barrier had the measured sign in 9 of 9 cases in HSE06, as a median over sites, though 7 of those medians were under 0.1 eV. No formation energy or size of a shift was checked. Where this model's barriers differ from a real gate's, a defect inside the oxide can take another charge there, and its energy differs by about its charge times that. In r²SCAN, doubling the cell's area (at one k-point) lowered the formation energies of charged defects inside the oxide by 0.07 to 0.21 eV in HfO₂ (four cases, averaging 3.5% of their mean size) and by 0.4 to 0.5 eV in SiO₂ (three, 23%). It moved two in amorphous Al₂O₃ by −0.1 and +0.7 eV, the second of which had rebuilt the small cell's glass, and two at an interface by up to 0.06 eV. A harder search, from other random starts, agreed within 0.02 eV in 22 of 23 sampled cases, and lowered one O vacancy in a glass by 1.4 eV (23%). Both used only PET-MAD. Further starts from another learned potential lowered 5 of 50 cases by over 0.1 eV, by a median of 0.4 eV (19%) and up to 4.8, and the method says whether this case had those. No search annealed, so a lower form can still be missed, above all in a glass.", "notes": ["In r²SCAN O218 has left its site, 1.8 Å from the electrode's outer plane at interface 1, for a place 1.9 Å away and 1.8 Å from the electrode's outer plane at interface 1. So the values are of the defect together with that rearrangement."], "conventions": "A formation energy exchanges atoms with bcc Ta. A solid element has its r²SCAN structure and no spin, and a hybrid's energy for a metal is a doubtful zero. Edges and peaks count from the Fermi level, and the near atoms' places from the defect, with z rising through the oxide from interface 1 to 2. The barrier runs from the Fermi level to the oxide's conduction edge. The bands' shift fades towards a far electrode because the two are shorted. The barrier's shift follows that of the bands back to the nearer interface, and a positive one raises the electrode's effective work function.", "the_site_in_the_clean_stack_in_r²SCAN": [{"atom": "Ta110", "bonds_angstrom": ["O 1.89", "N 2.17", "N 2.20", "N 2.21", "N 2.23", "N 2.29"], "bader_charge": 2.28}], "formation_energy_eV": {"HSE06": -0.06, "LAK": -0.52, "r²SCAN": -0.07, "PBEsol": 0.37}, "electron_barrier_of_the_clean_interface_eV": {"HSE06": 3.34, "LAK": 2.73, "r²SCAN": 3.01, "PBEsol": 2.63}, "shift_of_that_barrier_eV": {"HSE06": -0.08, "LAK": -0.07, "r²SCAN": -0.07, "PBEsol": -0.06}, "agreement_of_the_functionals": {"formation_energy": "opposite signs, with a spread of 0.89 eV, or 349% of its mean size", "shift_of_the_barrier": "the same sign in all, with a spread of 0.02 eV, or 29% of its mean size"}, "relaxed_structure": {"r²SCAN": {"bonds_angstrom": {"O218": {"Si253": 1.61, "Ta128": 1.94}, "N107": {"Ta87": 2.08, "Ta117": 2.14, "Ta109": 2.16, "Ta118": 2.22}, "N108": {"Ta88": 2.06, "Ta119": 2.08, "Ta128": 2.17, "Ta118": 2.22}, "N80": {"Ta87": 2.11, "Ta100": 2.16, "Ta81": 2.17, "Ta58": 2.22, "Ta88": 2.24}, "N105": {"Ta109": 1.98, "Ta81": 2.16, "Ta123": 2.18, "Ta130": 2.21}, "N120": {"Ta128": 2.03, "Ta123": 2.11, "Ta100": 2.11, "Ta124": 2.18}}, "distances_across_the_vacancy_angstrom": {"O218–N108": {"now": 2.59, "clean": 2.73}, "O218–N107": {"now": 4.46, "clean": 2.86}, "O218–N120": {"now": 2.75, "clean": 2.89}, "N108–N80": {"now": 3.14, "clean": 3.01}, "N105–N120": {"now": 3.13, "clean": 3.04}, "N80–N120": {"now": 3.24, "clean": 3.1}}, "new_bonds_between_host_atoms_angstrom": {"Ta128–O218": 1.94}, "largest_move_of_a_host_atom_angstrom": {"within 5 Å": 1.96, "beyond": 1.38}, "near_atoms_angstrom": {"N80": [-0.02, 0.06, -2.28], "N107": [0.51, -2.24, -0.05], "N120": [-0.27, 2.3, 0.05], "N105": [2.29, 0.5, 0.0], "N108": [-2.29, -0.51, -0.19], "Ta128": [-2.19, 1.64, 0.08], "O217": [0.08, -0.89, 2.59], "O218": [-1.86, 1.0, 1.88], "Ta109": [2.51, -1.46, 0.12], "Ta87": [0.57, -1.96, -2.11], "Ta100": [-0.47, 2.17, -2.05], "Ta81": [2.13, 0.31, -2.14], "Ta118": [-1.67, -2.61, 0.12], "Ta88": [-2.18, -0.53, -2.25], "Ta123": [1.81, 2.62, 0.19], "Si253": [-1.05, 0.21, 3.03], "O240": [1.88, 2.24, 2.17], "Ta119": [-4.33, -0.82, 0.1], "Ta117": [0.84, -4.35, 0.08], "Ta124": [-0.66, 4.44, 0.06], "Ta58": [0.2, -0.04, -4.49], "Ta130": [4.45, 0.94, 0.18]}}}, "other_minima_without_the_electronic_search": {"r²SCAN": [{"eV_higher": 0.41}, {"eV_higher": 0.71}]}, "electrons": {"HSE06": {"oxide_edges_nearest_the_defect_in_the_clean_stack_eV": {"valence": -4.13, "conduction": 3.34}, "bader_charges": {"O218": -1.46, "N107": -1.7, "N108": -1.67, "N80": -1.77, "N105": -1.65, "N120": -1.66}, "their_changes_from_the_clean_stack": {"O218": 0.01, "N107": 0.09, "N108": 0.11, "N80": 0.14, "N105": 0.13, "N120": 0.08}, "spin_on_the_near_atoms_muB": 0.0, "shift_of_the_oxide's_bands_eV_by_distance_from_that_interface": {"4 Å": -0.01, "7 Å": -0.05, "10 Å": -0.05, "13 Å": -0.02, "16 Å": -0.01}}, "LAK": {"oxide_edges_nearest_the_defect_in_the_clean_stack_eV": {"valence": -3.49, "conduction": 2.73}, "bader_charges": {"O218": -1.48, "N107": -1.75, "N108": -1.72, "N80": -1.83, "N105": -1.7, "N120": -1.71}, "their_changes_from_the_clean_stack": {"O218": 0.01, "N107": 0.11, "N108": 0.13, "N80": 0.16, "N105": 0.14, "N120": 0.09}, "spin_on_the_near_atoms_muB": 0.0, "shift_of_the_oxide's_bands_eV_by_distance_from_that_interface": {"4 Å": 0.01, "7 Å": -0.04, "10 Å": -0.04, "13 Å": -0.01, "16 Å": 0.0}}, "r²SCAN": {"oxide_edges_nearest_the_defect_in_the_clean_stack_eV": {"valence": -3.36, "conduction": 3.01}, "bader_charges": {"O218": -1.46, "N107": -1.67, "N108": -1.64, "N80": -1.75, "N105": -1.62, "N120": -1.64}, "their_changes_from_the_clean_stack": {"O218": 0.01, "N107": 0.1, "N108": 0.12, "N80": 0.14, "N105": 0.13, "N120": 0.08}, "spin_on_the_near_atoms_muB": 0.0, "shift_of_the_oxide's_bands_eV_by_distance_from_that_interface": {"4 Å": 0.01, "7 Å": -0.04, "10 Å": -0.04, "13 Å": 0.0, "16 Å": 0.0}}, "PBEsol": {"oxide_edges_nearest_the_defect_in_the_clean_stack_eV": {"valence": -3.0, "conduction": 2.63}, "bader_charges": {"O218": -1.4, "N107": -1.58, "N108": -1.55, "N80": -1.65, "N105": -1.53, "N120": -1.55}, "their_changes_from_the_clean_stack": {"O218": 0.01, "N107": 0.09, "N108": 0.11, "N80": 0.13, "N105": 0.13, "N120": 0.08}, "spin_on_the_near_atoms_muB": 0.0, "shift_of_the_oxide's_bands_eV_by_distance_from_that_interface": {"4 Å": 0.02, "7 Å": -0.03, "10 Å": -0.03, "13 Å": 0.01, "16 Å": 0.02}}}, "run_times": ["search of the defect's forms with the learned potential PET-MAD (280 atoms): 384 s on 16 vCPUs (Intel Xeon).", "relaxation with r²SCAN, 5 runs (280 to 281 atoms): 135 to 1,966 s each on 16 vCPUs (AMD EPYC, AMD EPYC 9755, Intel Xeon 6975P-C).", "single point with r²SCAN, 4 runs (280 to 281 atoms): 427 to 2,837 s each on 32 vCPUs (AMD EPYC, AMD EPYC 9755, Intel Xeon).", "relaxations with a learned potential, and not DFT (280 atoms): 12 s on one shared H100.", "single point with HSE06 (281 atoms): 192 s on one H200.", "run in the DFT code that needed a larger machine (280 atoms): 5,003 s on 60 vCPUs (Intel Xeon).", "single point with HSE06 (280 atoms): 248 s on one H100.", "single point with LAK, 2 runs (280 to 281 atoms): 858 to 2,677 s each on 32 vCPUs (AMD EPYC, AMD EPYC 9755).", "single point with PBEsol, 2 runs (280 to 281 atoms): 390 to 1,709 s each on 32 vCPUs (AMD EPYC, AMD EPYC 9755)."]}